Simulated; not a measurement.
{"formula": "Nb3GaCN", "space_group": "P-3m1", "property": "plasma frequency and Fermi velocity", "method": {"name": "r²SCAN", "program": "The DFT code and BoltzTraP2 26.3.1", "known_error": "In our tests on 28 metals, its plasma frequencies missed the measured ones by 13% in the median and were mostly too high, most of all in the magnets Fe and FeSn, at 1.7 and 2.6 times the measured."}, "notes": ["BoltzTraP2 interpolated the bands from 348 irreducible k-points. The sums over the Fermi surface are at 300 K, without spin–orbit coupling. The plasma frequency is Drude's, unscreened. All electrons are taken to have one mean free path λ, which isn't calculated. Correlations that make electrons heavier are left out."], "structure": {"cell": {"a": 3.112, "c": 18.849}, "sites": [["Nb", "1a", 0, 0, 0], ["Nb", "1b", 0, 0, 0.5], ["Nb", "2d", "1/3", "2/3", 0.1319], ["Nb", "2d", "1/3", "2/3", 0.3638], ["Ga", "2c", 0, 0, 0.2477], ["C", "2d", "1/3", "2/3", 0.57], ["N", "2d", "1/3", "2/3", 0.9335]], "relaxed_in": "r²SCAN", "starting_structure": "a calculated one from the Open Quantum Materials Database"}, "values": {"plasma_frequency_eV": 3.86, "rms_fermi_velocity_1e5_m_per_s": 4.54, "resistivity_times_mean_free_path_1e-16_ohm_m2": 16.4, "lowest_plasma_frequency_eV": 1.96, "highest_plasma_frequency_eV": 4.52, "resistivity_times_mean_free_path_along_best_axis_1e-16_ohm_m2": 12.2, "resistivity_times_mean_free_path_along_worst_axis_1e-16_ohm_m2": 51.2}, "ground_state": {"method": "r²SCAN", "program": "dft", "energy_above_hull_meV_per_atom": 92, "magnetic_order": "none"}, "notes_on_the_results": {"notes": ["The plasma frequency is 4.52 eV in the ab plane and 1.96 along c, with a root mean square of 3.86. On their own k-mesh, these sums have 0.36 states per eV and atom at the Fermi level.", "The resistivity times λ is 12.2 × 10⁻¹⁶ Ω m² in the ab plane and 51.2 along c, with a harmonic mean of 16.4."]}, "run_times": {"this_property": ["r²SCAN single point with band energies (12 atoms, 441 k-points, bands at 54 k-points): 25 s on 4 vCPUs (Intel Xeon).", "r²SCAN single point with band energies, 4 runs (12 atoms, 441 k-points): from 9 s (bands at 181 k-points) to 27 s (bands at 320 k-points) on 16 vCPUs, summing to 67 s.", "BoltzTraP2, band interpolation and Boltzmann transport, 3 runs (12 atoms, 6 bands): from 4 s (54 irreducible k-points) to 5 s (348 irreducible k-points) on 4 vCPUs (AMD EPYC), summing to 13 s.", "Together these used 20 vCPU-minutes."]}}